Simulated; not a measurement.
{"material": "amorphous SiO₂/largely crystalline HfO₂ with an oxide layer of 75% Te and 25% Dy", "family": "dipole layers between amorphous silica and largely crystalline hafnia", "design": {"dopant": "Te", "codopant": "Dy", "share": 25}, "added_cations_1e14_per_cm2": {"Dy": 1.81, "Te": 5.44}, "method": "Learned potentials made this structure. NEP89 quenched the two films, and PET-MAD relaxed them, and then, with every mass set to 25 u, melted the middle of the stack at 5000 K, held it at 3200 K for 4.5 ps, cooled it to 1400 K in 9 ps and then to 100 K, and relaxed it. r²SCAN in our DFT code at 500 eV (PAW, Γ point, dipole correction) then relaxed it for up to 12 steps, towards 0.12 eV/Å. Atoms tagged 0 stayed where the potentials put them, and those tagged 2 moved as one body. The undoped stacks' and crystalline oxides' values were calculated beforehand in our DFT code, with the same PAW files. A threshold shift is the vacuum step of a blank, which is the same stack with a layer of HfO₂, less this stack's. The learned potential is poor for open 4f shells, so it melted Y in place of Dy, and only the DFT relaxation tells the two apart. There Dy is trivalent, with its 4f electrons held in the core, so their levels are left out of the gap.", "check_against_measurements": "This method missed its check: for six elements, differences between mean shifts were 0.32 V off, where 0.25 was allowed and predicting no change gives 0.44. That supports a large change's direction, and not its size. The other quantities are unchecked. Measured with Dy alone, in other stacks: about −0.25 V from a 1 nm cap, of which an unknown share reached the interface (Van Elshocht et al., Journal of Vacuum Science and Technology B 27, 209, 2009). No measured shift was compared for Te.", "limits": "There is no silicon channel, gate metal or fixed charge, and the layer was put at the interface by hand. The potentials have no explicit long-range electrostatics. PET-MAD's energies favour large dipoles more than r²SCAN's do, so it probably exaggerates differences between layers. The slab's free faces can set its gap. The melt's height is fixed by an assumed volume for each oxide, which the added thickness mostly repeats.", "note": "This is one small glass. Its step scatters from glass to glass by 0.6 to 1.2 V, depending on the layer, so only the mean of many is a prediction. A state's shares are as our DFT code divides it among the atoms, and another division would give other shares.", "caution": "Some of these results are doubtful; see the notes after them.", "zero_of_the_shifts": "The blank only adds HfO₂ to HfO₂, which should shift nothing, yet its vacuum step lies 0.26 ± 0.05 V from that of the stack with no layer, for an unknown cause. So the zero of these shifts is unsure by about that much, and those from the blank were mostly more negative than the measured ones.", "threshold_shift_of_all_cells_V": {"mean": -0.775, "standard_error": 0.076, "cells": 127, "mean_from_the_stack_with_no_layer": -0.503}, "r2SCAN": {"vacuum_step_hafnia_less_silica_eV": -0.823, "slab_gap_eV": 3.395, "highest_filled_state_shares": {"Si": 0.01, "O": 0.69, "Hf": 0.02, "Te": 0.27, "Dy": 0.0}, "lowest_empty_state_shares": {"Si": 0.0, "O": 0.43, "Hf": 0.13, "Te": 0.42, "Dy": 0.01}, "threshold_shift_V": -0.028, "largest_force_left_eV_per_angstrom": 0.148, "dopants": {"Dy": {"effective_coordination_number": 4.84, "oxygen_bond_angstrom": 2.228, "share_of_its_oxygens_on_Si": 0.18, "share_of_its_oxygens_on_Hf": 0.36}, "Te": {"effective_coordination_number": 3.24, "oxygen_bond_angstrom": 1.914, "share_of_its_oxygens_on_Si": 0.06, "share_of_its_oxygens_on_Hf": 0.61}}, "Si_O_Si_bridges": 47, "oxygens_on_one_Si": 2, "O_O_bonds": 0}, "structure_from_the_learned_potentials": {"cell_angstrom": [10.5, 10.5, 30.0], "elements": "Si O Si O O O O O O Si O O O O Si Si O Si O Si O O O O Si O Si Si O O Si O O Si Si Si O O O Si O Si O O O Si Si Si Si O O O O O O O O O O O Si Si O O Si O O Si O O O O O O O Hf Hf O O Hf O O O Hf O O Hf O Hf O O Hf O Hf O O Hf Hf O O Hf O O Hf O O O O Hf Hf Hf O O O O O Hf O Hf O O O O O O O O Hf Hf O O O Hf Hf Hf O O O O O O Hf Hf O Te O O Dy O O O O O O O O O O Dy Te Te Te O O Te O Te", "tags": "00010100001101010001111001111001111101100101001000011001000111011110001111212111112121212121211111221211212122221112212222211211122122121222122211111111111111111111111", "positions_angstrom": [[9.522, 5.212, 6.508], [1.116, 10.161, 7.719], [8.882, 2.516, 6.502], [1.62, 9.983, 11.758], [2.77, 6.05, 5.676], [8.184, 2.794, 12.625], [8.828, 3.955, 5.725], [6.67, 3.954, 9.074], [2.35, 8.626, 5.794], [1.227, 9.735, 6.129], [0.486, 7.736, 12.605], [9.178, 5.886, 13.034], [7.623, 1.512, 6.235], [4.599, 8.326, 10.117], [9.323, 7.994, 6.448], [3.385, 4.432, 9.254], [2.025, 3.406, 5.414], [4.542, 7.228, 8.959], [2.175, 1.933, 7.464], [2.814, 0.439, 11.195], [6.227, 2.106, 10.999], [0.818, 1.872, 9.618], [2.54, 1.967, 11.635], [5.944, 7.46, 8.14], [6.15, 8.318, 6.76], [4.191, 10.329, 11.768], [9.441, 7.237, 12.25], [10.237, 8.061, 9.535], [2.845, 0.332, 9.57], [8.635, 5.38, 7.876], [1.447, 2.0, 6.007], [7.379, 9.66, 10.613], [5.73, 2.505, 13.61], [7.218, 9.37, 12.209], [9.14, 2.795, 11.281], [1.43, 2.824, 10.811], [1.71, 0.561, 5.286], [4.276, 3.124, 9.56], [5.851, 8.497, 12.451], [3.375, 7.465, 6.244], [9.518, 6.581, 5.666], [6.72, 1.904, 12.553], [7.717, 8.217, 6.34], [4.235, 5.77, 9.62], [3.365, 7.484, 7.87], [2.111, 4.739, 6.39], [1.619, 8.355, 11.644], [8.258, 4.146, 8.851], [6.875, 0.624, 7.401], [3.033, 4.495, 7.685], [9.944, 7.774, 7.954], [7.118, 0.349, 12.869], [0.163, 3.012, 11.814], [5.924, 9.937, 6.853], [8.842, 2.826, 8.1], [9.899, 9.619, 9.863], [4.935, 7.755, 5.789], [0.576, 4.932, 6.888], [10.242, 9.147, 5.76], [1.285, 7.906, 10.094], [8.532, 10.462, 9.809], [5.806, 2.654, 9.536], [5.98, 1.523, 8.393], [9.368, 7.151, 10.59], [4.466, 8.722, 11.662], [8.899, 4.084, 10.331], [8.454, 8.47, 12.721], [1.67, 0.915, 8.617], [10.326, 1.927, 6.13], [8.086, 10.448, 8.246], [2.061, 4.194, 10.204], [3.122, 7.914, 12.165], [5.322, 1.115, 21.055], [8.212, 1.053, 21.044], [1.415, 4.662, 24.709], [1.636, 10.284, 19.238], [8.42, 6.106, 23.179], [10.015, 10.069, 19.521], [7.024, 10.264, 18.417], [9.934, 8.202, 20.71], [1.1, 1.911, 18.882], [10.067, 6.949, 19.091], [6.663, 2.271, 22.703], [10.073, 1.9, 20.398], [1.408, 2.218, 24.646], [9.091, 1.814, 18.377], [3.164, 3.514, 24.286], [1.358, 6.284, 21.047], [6.665, 3.521, 24.29], [6.646, 4.969, 14.617], [4.918, 9.912, 24.706], [6.647, 6.997, 20.444], [10.162, 7.514, 22.688], [3.102, 7.57, 20.491], [8.884, 3.551, 20.473], [1.384, 8.839, 20.739], [8.879, 10.268, 17.763], [1.523, 3.408, 17.464], [6.668, 10.241, 22.892], [8.421, 9.918, 24.704], [6.58, 3.024, 20.773], [3.168, 4.985, 22.894], [4.014, 4.651, 14.263], [6.558, 10.195, 20.347], [10.164, 10.24, 22.882], [8.701, 6.308, 21.07], [3.163, 2.264, 22.698], [3.378, 6.388, 18.877], [4.918, 0.855, 23.184], [10.168, 8.767, 24.272], [1.416, 0.852, 23.171], [10.157, 2.268, 22.692], [1.468, 0.955, 21.062], [2.92, 8.823, 18.814], [7.968, 8.704, 20.605], [8.416, 2.226, 24.655], [4.918, 6.103, 23.182], [3.574, 7.186, 15.662], [3.169, 8.766, 24.276], [6.678, 7.519, 22.697], [3.172, 7.512, 22.693], [3.17, 10.237, 22.885], [4.912, 4.664, 24.714], [5.218, 8.71, 20.405], [4.39, 10.024, 16.719], [1.417, 7.47, 24.641], [4.621, 3.57, 20.647], [2.823, 2.563, 20.43], [10.34, 5.066, 20.308], [8.428, 7.475, 24.654], [6.667, 4.991, 22.9], [9.209, 0.344, 15.82], [8.416, 0.859, 23.177], [1.417, 6.098, 23.175], [4.795, 4.985, 19.012], [4.911, 2.221, 24.659], [1.077, 3.536, 20.831], [4.923, 7.471, 24.652], [8.417, 4.669, 24.71], [10.167, 4.985, 22.89], [4.783, 6.288, 21.077], [6.673, 8.768, 24.282], [10.163, 3.515, 24.282], [1.419, 9.912, 24.696], [2.671, 5.892, 14.713], [5.285, 4.71, 17.086], [7.652, 2.96, 16.14], [4.445, 7.955, 17.512], [8.824, 1.392, 10.525], [0.269, 2.572, 15.974], [3.453, 0.923, 19.118], [9.209, 5.68, 16.298], [8.992, 8.336, 17.134], [6.664, 4.91, 20.002], [6.571, 2.533, 18.8], [0.21, 4.581, 18.404], [0.783, 10.254, 17.263], [1.921, 4.93, 16.141], [8.665, 4.452, 14.524], [10.262, 6.952, 17.146], [5.459, 3.732, 15.344], [4.305, 1.237, 17.385], [6.018, 6.892, 18.578], [2.715, 1.811, 16.502], [0.553, 0.729, 15.62], [3.146, 3.637, 18.659], [8.06, 3.391, 17.932]]}, "structure_after_r2SCAN": {"cell_angstrom": [10.5, 10.5, 30.0], "elements": "Si O Si O O O O O O Si O O O O Si Si O Si O Si O O O O Si O Si Si O O Si O O Si Si Si O O O Si O Si O O O Si Si Si Si O O O O O O O O O O O Si Si O O Si O O Si O O O O O O O Hf Hf O O Hf O O O Hf O O Hf O Hf O O Hf O Hf O O Hf Hf O O Hf O O Hf O O O O Hf Hf Hf O O O O O Hf O Hf O O O O O O O O Hf Hf O O O Hf Hf Hf O O O O O O Hf Hf O Te O O Dy O O O O O O O O O O Dy Te Te Te O O Te O Te", "tags": "00010100001101010001111001111001111101100101001000011001000111011110001111212111112121212121211111221211212122221112212222211211122122121222122211111111111111111111111", "positions_angstrom": [[9.522, 5.212, 6.508], [1.116, 10.161, 7.719], [8.882, 2.516, 6.502], [1.572, 10.006, 11.719], [2.77, 6.05, 5.676], [8.099, 2.791, 12.594], [8.828, 3.955, 5.725], [6.67, 3.954, 9.074], [2.35, 8.626, 5.794], [1.227, 9.735, 6.129], [0.408, 7.777, 12.549], [9.1, 5.882, 12.947], [7.623, 1.512, 6.235], [4.57, 8.337, 10.105], [9.323, 7.994, 6.448], [3.367, 4.439, 9.259], [2.025, 3.406, 5.414], [4.542, 7.228, 8.959], [2.175, 1.933, 7.464], [2.79, 0.451, 11.191], [6.199, 2.058, 10.944], [0.805, 1.868, 9.606], [2.518, 1.981, 11.623], [5.944, 7.46, 8.14], [6.15, 8.318, 6.76], [4.154, 10.33, 11.77], [9.372, 7.249, 12.206], [10.205, 8.068, 9.531], [2.851, 0.348, 9.565], [8.635, 5.38, 7.876], [1.447, 2.0, 6.007], [7.342, 9.661, 10.6], [5.569, 2.496, 13.467], [7.161, 9.368, 12.195], [9.099, 2.791, 11.285], [1.398, 2.828, 10.805], [1.71, 0.561, 5.286], [4.26, 3.134, 9.542], [5.801, 8.488, 12.439], [3.375, 7.465, 6.244], [9.518, 6.581, 5.666], [6.645, 1.886, 12.505], [7.717, 8.217, 6.34], [4.223, 5.776, 9.622], [3.365, 7.484, 7.87], [2.111, 4.739, 6.39], [1.563, 8.381, 11.609], [8.258, 4.146, 8.851], [6.875, 0.624, 7.401], [3.033, 4.495, 7.685], [9.944, 7.774, 7.954], [7.045, 0.344, 12.85], [0.127, 2.988, 11.807], [5.924, 9.937, 6.853], [8.842, 2.826, 8.1], [9.881, 9.626, 9.864], [4.935, 7.755, 5.789], [0.576, 4.932, 6.888], [10.242, 9.147, 5.76], [1.253, 7.904, 10.068], [8.508, 10.459, 9.816], [5.788, 2.662, 9.515], [5.98, 1.523, 8.393], [9.302, 7.166, 10.55], [4.421, 8.725, 11.653], [8.893, 4.082, 10.33], [8.402, 8.479, 12.706], [1.67, 0.915, 8.617], [10.326, 1.927, 6.13], [8.086, 10.448, 8.246], [2.031, 4.197, 10.191], [3.06, 7.932, 12.134], [4.671, 1.369, 20.728], [7.569, 1.335, 20.711], [0.761, 4.954, 24.372], [0.983, 10.612, 18.904], [7.766, 6.399, 22.842], [9.367, 10.357, 19.144], [6.416, 10.411, 17.983], [9.288, 8.548, 20.392], [0.426, 2.278, 18.535], [9.376, 7.291, 18.805], [6.009, 2.563, 22.366], [9.404, 2.213, 20.042], [0.754, 2.51, 24.31], [8.423, 2.095, 18.03], [2.51, 3.806, 23.948], [0.704, 6.596, 20.706], [6.011, 3.813, 23.953], [6.277, 5.033, 14.292], [4.264, 10.204, 24.369], [6.023, 7.281, 20.103], [9.508, 7.806, 22.351], [2.424, 7.868, 20.144], [8.244, 3.857, 20.114], [0.728, 9.167, 20.417], [8.286, 10.527, 17.348], [0.86, 3.772, 17.144], [6.014, 10.533, 22.556], [7.767, 10.211, 24.367], [5.891, 3.295, 20.476], [2.514, 5.277, 22.557], [3.606, 4.907, 14.072], [5.952, 10.517, 19.93], [9.51, 10.532, 22.545], [8.034, 6.598, 20.748], [2.509, 2.556, 22.361], [2.81, 6.75, 18.531], [4.264, 1.148, 22.847], [9.514, 9.06, 23.935], [0.762, 1.144, 22.834], [9.503, 2.56, 22.355], [0.815, 1.278, 20.711], [2.256, 9.16, 18.503], [7.306, 9.016, 20.301], [7.762, 2.518, 24.318], [4.264, 6.395, 22.845], [3.336, 7.35, 15.577], [2.515, 9.058, 23.939], [6.024, 7.811, 22.36], [2.518, 7.804, 22.356], [2.516, 10.529, 22.548], [4.258, 4.956, 24.377], [4.604, 9.011, 19.896], [3.665, 10.426, 16.368], [0.763, 7.763, 24.304], [3.957, 3.878, 20.309], [2.153, 2.899, 20.098], [9.662, 5.397, 19.992], [7.774, 7.767, 24.317], [6.013, 5.284, 22.563], [8.637, 0.685, 15.435], [7.762, 1.152, 22.84], [0.763, 6.39, 22.838], [4.188, 5.295, 18.667], [4.257, 2.513, 24.322], [0.412, 3.866, 20.481], [4.269, 7.764, 24.315], [7.763, 4.961, 24.374], [9.513, 5.278, 22.553], [4.153, 6.613, 20.735], [6.019, 9.061, 23.945], [9.509, 3.807, 23.944], [0.765, 10.204, 24.359], [2.348, 6.205, 14.535], [5.029, 4.651, 16.93], [6.968, 3.016, 15.859], [3.97, 8.437, 17.351], [8.801, 1.391, 10.523], [-0.443, 2.993, 15.604], [2.775, 1.288, 18.753], [8.543, 5.953, 16.059], [8.526, 8.616, 16.748], [6.018, 5.154, 19.681], [5.923, 2.592, 18.593], [-0.419, 5.033, 18.043], [0.175, 10.657, 16.905], [1.419, 5.252, 15.858], [8.351, 4.527, 14.419], [9.686, 7.14, 16.894], [5.092, 3.819, 15.021], [3.599, 1.63, 17.018], [5.45, 7.103, 18.234], [1.994, 2.186, 16.143], [-0.043, 1.138, 15.28], [2.495, 3.994, 18.314], [7.244, 3.598, 17.647]]}, "notes_on_the_results": {"known_limit": "Where our DFT code holds a lanthanide's 4f shell in the core, it uses pslibrary's PAW files with an added f projector. That projector was set by agreement with VASP, so a repeat in VASP isn't wholly independent. "}, "run_times": ["melt and quench of 2 cells with the learned potential PET-MAD, 64 runs (167 atoms): 2,079 to 9,464 s each on 4 vCPUs (AMD EPYC, Intel Xeon).", "r²SCAN relaxation in our DFT code, 127 runs (167 atoms): 166 to 764 s each on 16 vCPUs (AMD EPYC, Intel Xeon).", "HSE06 single point in our DFT code, 4 runs (167 atoms): 463 to 773 s each on 16 vCPUs (AMD EPYC)."]}